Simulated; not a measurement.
{"property": "adsorption energy", "adsorbate": "EtNH2", "adsorbate_name": "ethylamine", "adsorbate_formula": "C2H7N", "surface": "amorphous SiO₂ with 4.1 OH per nm²", "series": ["Adsorption of ammonia and the primary amines, RNH2, on amorphous SiO₂ with 4.1 OH per nm², changing the group R", "Adsorption of ethyl compounds, EtX, on amorphous SiO₂ with 4.1 OH per nm², changing the head group X", "Adsorption of EtNH2 on hydroxylated amorphous oxides, changing the oxide", "Adsorption of EtNH2 on hydroxylated SiO₂, changing its form and face", "Adsorption of EtNH2 on the metals, nitrides and oxides that meet in selective deposition, changing the surface"], "definition": "The energy of the slab with one adsorbate, less those of the relaxed clean slab and the free adsorbate, so that a negative one means binding. It has no zero-point, thermal or spin–orbit term.", "method": "Plane-wave PAW DFT, with a dipole correction and Gaussian smearing of 0.01 eV, extrapolated to none. r²SCAN+rVV10 relaxed the slabs at a cutoff of 570 eV with the Γ point. rev-vdW-DF2, RPBE-D3, HSE06-D3 and ωB97M-V are self-consistent single points on those structures, at 510 eV (570 for ωB97M-V). D3 is the dftd3 library's, with zero damping for RPBE and Becke–Johnson damping for HSE06. The free adsorbate is in a box, at Γ, relaxed from a conformer that the learned potential OrbMol chose. The DFT code's cutoffs are the middle of a smooth edge, and its single points have its search for lower electronic states. The slab's runs have no spin, and that with the adsorbate was tested for a magnetic state.", "slab": "The slab was cut from a glass that the learned potential PET-MAD-S 1.6 quenched from the melt, and that r²SCAN+rVV10 relaxed to zero stress. Its lower part is held, and the cut bonds there are capped with H or OH. That potential chose which silanols to condense, and annealed the top, and r²SCAN+rVV10 then chose among several forms. Its cell has 60 O, 29 Si and 12 H, and one adsorbate on one side, which is 0.69 per nm².", "search": "The learned potential PET-MAD with D3 proposed poses from 80 starts and 48 further moves. DFT took a few steps in 10 trials, and went on to relax 4. The search was for the whole molecule, and didn't look for its reactions, whose products may lie much lower. Starts were put in contact, so a barrier may lie between the gas and a structure here.", "known_errors": "Against 14 measured energies of small molecules on hydroxylated silica, r²SCAN+rVV10 failed our check. It missed them by 0.51 eV on average (95% of their mean), mostly binding too strongly, and changes between like cases by 0.30 eV (326%). The other methods' errors in the energies were 83% in rev-vdW-DF2, 78% in RPBE-D3, 101% in HSE06-D3 and 93% in ωB97M-V. All but one of those cases set a powder against the best site of a small patch of glass, which has deep hollows and strained Si. They leave out additions across a Si–O bond, by a rule made after the first results. On quartz, the one crystal, r²SCAN+rVV10's error was 5%. In 76 adsorptions of molecules on silicon and, less often, its oxide and nitride, mostly weak ones, the mean differences from our values corrected to CCSD(T) were 8% (0.05 eV) for r²SCAN+rVV10, 10% for rev-vdW-DF2, 12% for ωB97M-V, 15% for RPBE-D3 and 17% for HSE06-D3. In 70 random cases, two searches that were at least as thorough as this one differed by over 0.05 eV in five (by up to 1.2 eV, or about 50%), and in a sixth only one of them found a minimum with the molecule whole. So a lower structure is missed in a few per cent or more. In 25 cases, 1.3 to 2 times the area moved the energy by 0.02 eV on average (1%), and 0.19 at most. In 27 cases on nine crystalline faces, a slab half as thick again moved it by 0.01 eV on average (1%) and 0.08 at most, but on rutile TiO₂(110) the thickness moved it by up to 0.3 eV (12%). ", "notes": ["This is one patch of 1.5 nm² of one glass, whose sites differ from each other and from other patches'. It has strained small rings, and hollows about 5 Å deep.", "The energies here count from a higher, metastable form."], "adsorption_energy_eV": {"r²SCAN+rVV10": -1.12, "rev-vdW-DF2": -1.12, "RPBE-D3": -1.12, "HSE06-D3": -1.15, "ωB97M-V": -1.03}, "agreement": "The 5 functionals agree on the sign. They span 0.12 eV, or 11% of r²SCAN+rVV10's value.", "log10_of_the_desorption_rate_per_s": {"about": "Only an estimate, which takes the binding energy for the barrier. Its prefactor of 1e16 per second is assumed, and could be off by two or three powers of ten. Each 0.1 eV of error in the energy is about another, and r²SCAN+rVV10 mostly binds too strongly, so the true rate is probably higher, and may lie outside the range. A reaction may come first.", "150 °C": {"r²SCAN+rVV10": 3, "range_over_the_functionals": [2, 4]}, "300 °C": {"r²SCAN+rVV10": 6, "range_over_the_functionals": [6, 7]}}, "in_r²SCAN+rVV10": {"geometry": {"about": "A bond here is a distance within 0.4 Å of the sum of two covalent radii, or 0.3 Å with H.", "binding": "No atom of it is within bonding distance of the surface. It donates 1 hydrogen bond and accepts 1 hydrogen bond.", "hydrogen_bonds_ang": [{"surface O–H···N": 1.48}, {"adsorbate N–H···O": 2.2}], "height_of_its_lowest_N_over_the_outermost_O_ang": -0.63, "its_most_changed_bonds_free_and_adsorbed_ang": {"C–N": [[1.464, 1.477]]}, "largest_move_in_the_slab_but_for_H_ang": {"O": 0.14}, "shortest_distance_to_its_periodic_images_ang": 8.36}, "parts_of_the_energy_eV": {"straining_the_slab": 0.38, "straining_the_adsorbate": 0.01, "joining_the_two_in_those_shapes": -1.51}, "rVV10's_term_within_the_whole_eV": -0.26, "bader_charges_e": {"net_on_the_adsorbate's_atoms": 0.13, "at_its_closest_bonds_before_and_after": {"surface H (which had bonds to 1 O)": [0.62, 0.62], "adsorbate N (which had bonds to 1 C and 2 H)": [-1.04, -1.08], "adsorbate H (which had bonds to 1 N)": [0.34, 0.41], "surface O (which had bonds to 1 H and 1 Si)": [-1.44, -1.44]}}, "dipole_of_the_free_adsorbate_debye": 1.26, "shift_of_the_vacuum_level_on_adsorption_eV": -0.01, "other_relaxed_structures": [{"binding": "No atom of it is within bonding distance of the surface. It donates 1 hydrogen bond and accepts 1 hydrogen bond.", "energy_from_the_same_zero_eV": -1.09}], "structure": {"about": "In Å, from the slab's nearest atom, with z along the outward normal.", "cell_ang": [[12.048, 0.0, 0.0], [-0.184, 12.041, 0.0], [0.0, 0.0, 32.0]], "adsorbate": ["C 3.45 -1.68 -0.09", "C 2.37 -0.66 0.25", "N 1.02 -1.06 -0.17", "H 3.51 -1.83 -1.17", "H 4.43 -1.35 0.26", "H 3.23 -2.65 0.38", "H 2.33 -0.48 1.33", "H 2.60 0.30 -0.22", "H 1.04 -1.30 -1.16", "H 0.72 -1.91 0.30"], "nearest_atoms_of_the_slab": ["H 0.00 0.00 0.00", "O -0.65 -3.62 0.05", "O 1.85 0.06 -3.07", "O -0.74 0.78 0.09", "H -0.77 -4.22 0.79", "O -1.13 -2.68 -2.30", "O 2.10 -2.59 -3.49", "Si 1.46 -1.19 -4.06", "O 2.13 2.66 -2.01", "O 7.45 -1.73 0.46", "O -0.16 -1.23 -4.16", "O 6.39 -3.78 -0.74", "Si 1.33 1.62 -2.97", "O 3.10 -4.93 -2.44", "Si -1.59 -3.82 -1.25", "H 7.79 -0.81 0.35", "O -0.18 1.64 -2.38", "Si 7.53 -2.65 -0.84", "Si -0.69 2.06 -0.86", "Si 2.16 -4.23 -3.57", "Si -1.43 -2.15 -3.79", "O 0.30 3.25 -0.30", "O 7.27 -1.76 -2.20", "O 4.91 -5.86 -0.77", "H -2.49 0.41 0.13"]}}, "orbital_levels_from_the_vacuum_eV": {"about": "A thin slab's edges differ from a thick crystal's, and may be those of either face. An empty level within 1.2 eV of the vacuum is left out.", "r²SCAN+rVV10": {"clean_slab_over_the_whole_zone": {"highest_filled": -8.15, "lowest_empty": -1.94}, "free_adsorbate": {"highest_filled": -5.68}, "with_the_adsorbate_on_the_mesh": {"highest_filled": -7.3, "lowest_empty": -1.9, "shares_of_those_on_the_adsorbate": [0.67, 0.05]}}, "HSE06": {"clean_slab_over_the_whole_zone": {"highest_filled": -9.09, "lowest_empty": -1.75}, "free_adsorbate": {"highest_filled": -6.49}, "with_the_adsorbate_on_the_mesh": {"highest_filled": -8.05, "lowest_empty": -1.68, "shares_of_those_on_the_adsorbate": [0.69, 0.04]}}}, "runs_below": "They are those on the slab with its adsorbate, and any that ran out of memory. The references' had like inputs, and are left out with their warnings. The first steps were stopped after six on purpose, which the DFT code can call a failure.", "run_times": ["search for poses with the learned potential PET-MAD-S 1.6.0 and D3 (111 atoms): 986 s on 16 vCPUs (AMD EPYC).", "r²SCAN+rVV10 first steps from several poses in the DFT code, 3 runs (111 atoms): 137 to 435 s each on 8 vCPUs (AMD EPYC).", "r²SCAN+rVV10 relaxation, 4 runs (111 atoms): 85 to 291 s each on 8 vCPUs (AMD EPYC, Intel Xeon).", "r²SCAN+rVV10 single point, 2 runs (111 atoms): 77 to 118 s each on 8 vCPUs (AMD EPYC).", "rev-vdW-DF2 and RPBE single points (111 atoms): 33 s on 8 vCPUs (AMD EPYC).", "HSE06 single point (111 atoms): 11 s on one H200.", "ωB97M-V single point (111 atoms): 18 s on one H200."]}